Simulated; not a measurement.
{"material": "amorphous SiO₂/largely crystalline HfO₂ with an oxide layer of 75% Ag and 25% Sr", "family": "dipole layers between amorphous silica and largely crystalline hafnia", "design": {"dopant": "Ag", "codopant": "Sr", "share": 25}, "added_cations_1e14_per_cm2": {"Ag": 5.44, "Sr": 1.81}, "method": "Learned potentials made this structure. NEP89 quenched the two films, and PET-MAD relaxed them, and then, with every mass set to 25 u, melted the middle of the stack at 5000 K, held it at 3200 K for 4.5 ps, cooled it to 1400 K in 9 ps and then to 100 K, and relaxed it. r²SCAN at 500 eV (PAW, Γ point, dipole correction) then relaxed it for up to 12 steps, towards 0.12 eV/Å. Atoms tagged 0 stayed where the potentials put them, and those tagged 2 moved as one body. The undoped stacks' and crystalline oxides' values were calculated beforehand in the DFT code, with the same PAW files. A threshold shift is the vacuum step of a blank, which is the same stack with a layer of HfO₂, less this stack's.", "check_against_measurements": "This method missed its check: for six elements, differences between mean shifts were 0.32 V off, where 0.25 was allowed and predicting no change gives 0.44. That supports a large change's direction, and not its size. The other quantities are unchecked. No measured shift was compared for Ag. Measured with Sr alone, in other stacks: the most negative of five caps of unknown dose (Kirsch et al., Applied Physics Letters, 2008), whose shifts were 0.25 to 0.6 V in size (Sivasubramani et al., VLSI Symposium 2007).", "limits": "There is no silicon channel, gate metal or fixed charge, and the layer was put at the interface by hand. The potentials have no explicit long-range electrostatics. PET-MAD's energies favour large dipoles more than r²SCAN's do, so it probably exaggerates differences between layers. The slab's free faces can set its gap. The melt's height is fixed by an assumed volume for each oxide, which the added thickness mostly repeats.", "note": "This is one small glass. Its step scatters from glass to glass by 0.6 to 1.2 V, depending on the layer, so only the mean of many is a prediction. A state's shares are as the DFT code divides it among the atoms, and another division would give other shares.", "zero_of_the_shifts": "The blank only adds HfO₂ to HfO₂, which should shift nothing, yet its vacuum step lies 0.26 ± 0.05 V from that of the stack with no layer, for an unknown cause. So the zero of these shifts is unsure by about that much, and those from the blank were mostly more negative than the measured ones.", "threshold_shift_of_all_cells_V": {"mean": -1.051, "standard_error": 0.075, "cells": 123, "mean_from_the_stack_with_no_layer": -0.787}, "r2SCAN": {"vacuum_step_hafnia_less_silica_eV": -0.502, "slab_gap_eV": 2.499, "highest_filled_state_shares": {"O": 0.39, "Si": 0.01, "Hf": 0.02, "Ag": 0.57, "Sr": 0.0}, "lowest_empty_state_shares": {"O": 0.42, "Si": 0.04, "Hf": 0.03, "Ag": 0.49, "Sr": 0.02}, "threshold_shift_V": -1.426, "largest_force_left_eV_per_angstrom": 0.082, "dopants": {"Ag": {"effective_coordination_number": 2.44, "oxygen_bond_angstrom": 2.192, "share_of_its_oxygens_on_Si": 0.62, "share_of_its_oxygens_on_Hf": 0.46}, "Sr": {"effective_coordination_number": 5.63, "oxygen_bond_angstrom": 2.567, "share_of_its_oxygens_on_Si": 0.58, "share_of_its_oxygens_on_Hf": 0.42}}, "Si_O_Si_bridges": 44, "oxygens_on_one_Si": 8, "O_O_bonds": 0}, "structure_from_the_learned_potentials": {"cell_angstrom": [10.5, 10.5, 29.0], "elements": "O O O O Si O O Si Si Si O O Si O O O O Si Si O O O O O Si Si O Si O O O O O Si Si Si O Si Si Si Si O O O O O O Si O O O O O O O O O O Si Si Si O O Si O O Si O O O Si O O O O O Hf O O Hf O O O O Hf O O O O O O O Hf O Hf O Hf O O Hf O O Hf Hf Hf Hf O Hf Hf O O Hf O O Hf O O O O O O Hf Hf O Hf O O O O O Hf Hf Hf O O Hf O Hf O O Hf O O O Ag Ag O Sr O Ag Sr Ag O O O Ag Ag", "tags": "1011010000011000100100010110010101111111100011011001010111101110100100012111122221221221111122111222111211122112121221212111211212122222122112221111111111111", "positions_angstrom": [[2.054, 7.006, 10.556], [8.428, 9.501, 7.593], [1.235, 2.424, 9.806], [1.121, 6.208, 12.831], [6.46, 1.243, 6.117], [9.268, 4.957, 12.855], [7.334, 5.438, 5.834], [0.918, 10.482, 6.631], [5.293, 10.36, 8.362], [8.407, 6.592, 6.292], [3.147, 2.494, 6.2], [7.35, 4.564, 14.659], [5.978, 9.074, 10.778], [2.041, 4.934, 6.17], [6.105, 4.55, 8.084], [6.341, 0.931, 7.709], [5.286, 10.321, 9.97], [0.314, 2.493, 8.444], [7.405, 8.448, 8.289], [1.428, 9.725, 10.396], [0.814, 1.424, 7.354], [8.409, 8.034, 5.462], [5.873, 8.886, 7.9], [4.745, 5.326, 10.22], [0.693, 5.272, 7.038], [4.902, 1.723, 14.111], [5.504, 1.744, 12.557], [3.574, 0.929, 6.245], [9.287, 2.164, 8.837], [5.324, 2.867, 10.076], [3.861, 0.274, 7.721], [3.622, 0.708, 14.04], [2.281, 0.068, 5.733], [0.265, 9.402, 9.338], [2.328, 7.131, 12.154], [0.205, 5.035, 12.149], [6.392, 6.361, 12.2], [0.732, 6.61, 9.738], [8.904, 1.298, 10.156], [8.039, 3.902, 13.339], [1.259, 9.86, 12.029], [7.872, 6.982, 7.784], [10.147, 10.115, 5.683], [5.003, 0.852, 5.447], [6.575, 9.316, 12.222], [10.216, 7.885, 9.664], [0.218, 3.897, 7.703], [6.308, 2.4, 11.323], [1.597, 0.988, 12.172], [9.927, 5.966, 6.267], [1.153, 6.205, 8.266], [4.877, 7.888, 10.667], [7.592, 0.254, 5.457], [10.332, 9.455, 12.609], [3.555, 4.084, 8.211], [7.373, 1.369, 10.603], [3.735, 6.386, 12.449], [7.172, 3.622, 11.977], [0.837, 2.175, 11.381], [6.264, 4.364, 6.452], [5.025, 6.423, 11.374], [9.509, 10.335, 9.783], [10.44, 5.466, 10.593], [4.898, 4.13, 9.124], [9.75, 1.913, 11.396], [6.743, 2.852, 6.002], [3.355, 4.049, 6.585], [1.06, 3.62, 12.184], [0.94, 9.397, 7.835], [4.732, 4.597, 5.897], [8.635, 9.6, 5.984], [7.342, 8.533, 9.917], [4.652, 9.572, 21.738], [5.351, 7.093, 16.19], [0.293, 9.29, 18.764], [9.731, 7.913, 16.056], [9.81, 0.617, 18.267], [7.421, 0.825, 23.497], [2.123, 9.57, 21.531], [0.881, 2.572, 23.12], [7.421, 7.828, 23.509], [1.272, 4.011, 18.741], [7.421, 4.32, 23.504], [4.978, 4.326, 23.546], [5.419, 1.124, 17.264], [4.978, 7.82, 23.549], [4.657, 2.574, 21.733], [8.348, 9.596, 17.911], [6.204, 1.079, 19.218], [8.675, 4.44, 19.934], [6.849, 2.606, 17.177], [3.081, 7.854, 19.803], [6.126, 2.572, 23.126], [9.9, 9.571, 21.74], [7.367, 2.736, 19.342], [3.439, 4.302, 19.96], [9.928, 4.593, 18.222], [4.979, 0.824, 23.549], [7.372, 6.08, 21.548], [6.125, 9.572, 23.129], [3.898, 2.341, 17.673], [8.674, 2.549, 13.951], [8.555, 2.657, 15.952], [0.876, 6.072, 23.122], [2.647, 2.535, 19.243], [2.166, 9.712, 19.339], [9.749, 4.179, 16.298], [3.538, 7.822, 22.017], [6.121, 6.073, 23.129], [1.2, 1.138, 18.753], [8.596, 0.744, 19.916], [8.785, 7.824, 22.031], [4.525, 3.226, 14.603], [7.371, 9.574, 21.544], [7.172, 6.082, 19.502], [4.655, 6.074, 21.729], [10.233, 4.326, 23.551], [9.132, 2.625, 18.253], [2.174, 7.825, 23.495], [5.606, 9.682, 17.758], [9.901, 6.076, 21.736], [2.291, 5.884, 19.329], [7.019, 9.592, 19.368], [3.411, 0.731, 19.929], [3.541, 4.323, 22.014], [3.496, 6.088, 17.82], [6.217, 4.386, 19.071], [2.128, 2.575, 21.531], [5.924, 7.659, 19.233], [2.174, 4.319, 23.489], [4.505, 7.879, 17.74], [3.543, 0.822, 22.015], [8.789, 4.324, 22.029], [10.234, 0.824, 23.549], [9.904, 2.576, 21.737], [0.88, 9.57, 23.121], [8.389, 6.086, 17.905], [8.791, 0.823, 22.026], [2.174, 0.82, 23.485], [0.446, 6.425, 18.608], [9.555, 7.854, 17.976], [2.125, 6.079, 21.536], [10.232, 7.82, 23.553], [7.376, 2.578, 21.542], [3.046, 10.271, 15.774], [4.958, 9.355, 13.769], [9.582, 0.99, 16.285], [8.512, 7.863, 12.105], [5.904, 1.098, 15.258], [8.55, 6.333, 15.287], [5.114, 4.551, 16.598], [5.946, 6.814, 14.242], [2.324, 8.699, 12.61], [8.433, 7.862, 19.893], [2.931, 9.217, 17.55], [9.981, 9.782, 14.829], [2.848, 3.684, 13.468]]}, "structure_after_r2SCAN": {"cell_angstrom": [10.5, 10.5, 29.0], "elements": "O O O O Si O O Si Si Si O O Si O O O O Si Si O O O O O Si Si O Si O O O O O Si Si Si O Si Si Si Si O O O O O O Si O O O O O O O O O O Si Si Si O O Si O O Si O O O Si O O O O O Hf O O Hf O O O O Hf O O O O O O O Hf O Hf O Hf O O Hf O O Hf Hf Hf Hf O Hf Hf O O Hf O O Hf O O O O O O Hf Hf O Hf O O O O O Hf Hf Hf O O Hf O Hf O O Hf O O O Ag Ag O Sr O Ag Sr Ag O O O Ag Ag", "tags": "1011010000011000100100010110010101111111100011011001010111101110100100012111122221221221111122111222111211122112121221212111211212122222122112221111111111111", "positions_angstrom": [[2.118, 6.999, 10.543], [8.428, 9.501, 7.593], [1.259, 2.431, 9.783], [1.178, 6.198, 12.802], [6.46, 1.243, 6.117], [9.324, 4.908, 12.758], [7.334, 5.438, 5.834], [0.918, 10.482, 6.631], [5.293, 10.36, 8.362], [8.407, 6.592, 6.292], [3.147, 2.494, 6.2], [7.515, 4.528, 14.605], [5.997, 9.076, 10.773], [2.041, 4.934, 6.17], [6.105, 4.55, 8.084], [6.341, 0.931, 7.709], [5.296, 10.32, 9.966], [0.314, 2.493, 8.444], [7.405, 8.448, 8.289], [1.529, 9.719, 10.34], [0.814, 1.424, 7.354], [8.409, 8.034, 5.462], [5.873, 8.886, 7.9], [4.73, 5.324, 10.206], [0.693, 5.272, 7.038], [4.93, 1.663, 14.004], [5.513, 1.647, 12.451], [3.574, 0.929, 6.245], [9.287, 2.164, 8.837], [5.347, 2.86, 10.044], [3.861, 0.274, 7.721], [3.61, 0.722, 13.94], [2.281, 0.068, 5.733], [0.315, 9.393, 9.349], [2.395, 7.121, 12.142], [0.282, 5.012, 12.117], [6.473, 6.348, 12.084], [0.785, 6.606, 9.746], [8.941, 1.283, 10.15], [8.126, 3.842, 13.276], [1.367, 9.847, 11.972], [7.872, 6.982, 7.784], [10.147, 10.115, 5.683], [5.003, 0.852, 5.447], [6.62, 9.314, 12.204], [10.265, 7.88, 9.698], [0.218, 3.897, 7.703], [6.333, 2.36, 11.274], [1.655, 0.976, 12.117], [9.927, 5.966, 6.267], [1.153, 6.205, 8.266], [4.899, 7.89, 10.65], [7.592, 0.254, 5.457], [10.436, 9.412, 12.512], [3.555, 4.084, 8.211], [7.405, 1.334, 10.563], [3.798, 6.376, 12.444], [7.196, 3.564, 11.959], [0.882, 2.167, 11.36], [6.264, 4.364, 6.452], [5.06, 6.422, 11.345], [9.562, 10.326, 9.783], [10.53, 5.424, 10.56], [4.898, 4.13, 9.124], [9.797, 1.909, 11.374], [6.743, 2.852, 6.002], [3.355, 4.049, 6.585], [1.132, 3.599, 12.172], [0.94, 9.397, 7.835], [4.732, 4.597, 5.897], [8.635, 9.6, 5.984], [7.36, 8.546, 9.907], [5.259, 9.464, 21.497], [6.021, 6.954, 16.148], [0.877, 9.184, 18.494], [10.298, 7.696, 15.817], [10.387, 0.499, 18.031], [8.028, 0.718, 23.257], [2.73, 9.462, 21.291], [1.488, 2.464, 22.879], [8.027, 7.72, 23.269], [1.822, 3.908, 18.514], [8.027, 4.213, 23.263], [5.584, 4.218, 23.306], [5.889, 0.993, 17.118], [5.584, 7.712, 23.308], [5.263, 2.466, 21.492], [8.92, 9.492, 17.66], [6.78, 0.953, 19.052], [9.268, 4.338, 19.695], [7.385, 2.373, 16.937], [3.679, 7.74, 19.577], [6.733, 2.465, 22.886], [10.506, 9.464, 21.5], [7.943, 2.601, 19.122], [4.01, 4.203, 19.72], [10.487, 4.499, 17.97], [5.586, 0.717, 23.308], [7.979, 5.973, 21.308], [6.731, 9.464, 22.889], [4.419, 2.257, 17.491], [8.828, 2.491, 13.815], [9.102, 2.545, 15.78], [1.482, 5.965, 22.882], [3.175, 2.442, 19.056], [2.726, 9.618, 19.136], [10.252, 4.109, 16.037], [4.144, 7.714, 21.777], [6.727, 5.965, 22.889], [1.746, 1.029, 18.589], [9.201, 0.639, 19.677], [9.392, 7.716, 21.79], [4.679, 3.194, 14.472], [7.977, 9.466, 21.304], [7.756, 5.965, 19.269], [5.262, 5.967, 21.489], [10.84, 4.218, 23.31], [9.682, 2.527, 18.009], [2.781, 7.718, 23.255], [6.16, 9.558, 17.582], [10.508, 5.968, 21.496], [2.841, 5.774, 19.098], [7.605, 9.475, 19.144], [3.996, 0.627, 19.686], [4.148, 4.216, 21.774], [4.009, 5.994, 17.577], [6.814, 4.26, 18.826], [2.734, 2.467, 21.291], [6.506, 7.551, 19.078], [2.781, 4.212, 23.248], [5.062, 7.767, 17.614], [4.149, 0.715, 21.774], [9.395, 4.217, 21.789], [10.841, 0.716, 23.308], [10.51, 2.468, 21.496], [1.486, 9.462, 22.881], [8.96, 5.982, 17.673], [9.398, 0.716, 21.786], [2.781, 0.713, 23.245], [1.01, 6.316, 18.365], [10.134, 7.743, 17.737], [2.731, 5.971, 21.295], [10.838, 7.713, 23.313], [7.983, 2.47, 21.302], [3.196, 10.157, 15.629], [5.14, 9.288, 13.855], [10.207, 0.936, 16.051], [8.593, 7.899, 12.052], [5.953, 0.958, 15.091], [8.854, 6.283, 15.12], [5.606, 4.411, 16.404], [6.223, 6.77, 14.135], [2.422, 8.694, 12.574], [9.03, 7.751, 19.649], [3.502, 9.111, 17.371], [10.573, 9.626, 14.8], [2.914, 3.68, 13.484]]}, "run_times": ["melt and quench of 2 cells with the learned potential PET-MAD, 64 runs (157 atoms): 2,708 to 5,599 s each on 4 vCPUs (AMD EPYC, Intel Xeon).", "r²SCAN relaxation, 125 runs (157 atoms): 108 to 845 s each on 16 vCPUs (AMD EPYC, Intel Xeon).", "HSE06 single point, 4 runs (157 atoms): 424 to 968 s each on 16 vCPUs (AMD EPYC, Intel Xeon)."]}